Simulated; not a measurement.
{"formula": "Tl3TiSb3S8", "space_group": "R-3m", "property": "spin–orbit splittings at the band edges", "method": {"name": "r²SCAN with spin–orbit coupling", "program": "dft", "known_error": "In our tests on 11 semiconductors with no atom heavier than tellurium, r²SCAN's split-off energies were typically 5% under the measured ones (in Carrier and Wei, arXiv:cond-mat/0403409), while its gaps are usually too narrow, and its spin splittings have had only one test against measurement (Sakano et al., arXiv:1205.3005)."}, "notes": ["The bands, and so the gap, were made self-consistent with spin–orbit coupling, with no atom moved.", "The crystal has an inversion, which with time reversal keeps every level twofold, so no band's spins are split.", "Coordinates of k are in the reciprocal axes of the conventional cell.", "The remaining notes are on the crystal's structure and ground state.", "With spin–orbit coupling a gap in r²SCAN+rVV10 is usually too narrow, so it needn't be nearer the real one than the gap without."], "caution": "The crystal's structure or ground state is in some doubt; see the notes after the results.", "values": {"r²SCAN_gap_without_the_coupling_eV": 0.46, "r²SCAN_gap_with_the_coupling_eV": 0.31, "valence_top_at": "zone-boundary point k = (0, 0.5, 1)", "conduction_bottom_at": "Γ", "valence_spin_splitting_meV": 0, "valence_spin_splitting_coefficient_α_eV_Å": 0, "conduction_spin_splitting_meV": 0, "conduction_spin_splitting_coefficient_α_eV_Å": 0}, "structure": {"cell": {"a": 7.738, "c": 22.273}, "sites": [["Tl", "9d", 0.5, 0, 0.5], ["Ti", "3a", 0, 0, 0], ["Sb", "9e", 0.5, 0, 0], ["S", "6c", 0, 0, 0.2634], ["S", "18h", 0.1532, 0.8468, 0.063]], "relaxed_in": "r²SCAN+rVV10", "starting_structure": "a calculated one from the Alexandria database"}, "ground_state": {"method": "r²SCAN+rVV10", "program": "dft", "energy_above_hull_meV_per_atom": 40, "magnetic_order": "none"}, "notes_on_the_results": {"notes": ["Without the coupling, neither edge is a threefold level that lies clear of the other bands, so no split-off energy is given.", "The remaining notes are on the crystal's structure and ground state.", "In r²SCAN+rVV10, a gap as narrow as this crystal's is often half the real one, or less."]}, "run_times": {"this_property": ["r²SCAN single point, 2 runs (15 atoms): 12 s (25 k-points) and 21 s (100 k-points) on 4 vCPUs (Intel Xeon).", "r²SCAN single point with band energies (15 atoms, 4×4×4 k-mesh, bands at 61 k-points): 10 s on 16 vCPUs (AMD EPYC).", "r²SCAN single point with band energies (15 atoms, 4×4×4 k-mesh, bands at 8 k-points): 17 s on 4 vCPUs (Intel Xeon).", "r²SCAN+SOC single point with band energies (15 atoms, 50 k-points, with a search for the band edges over many further k-points): 19 s on 16 vCPUs (Intel Xeon).", "Together these used 11 vCPU-minutes."]}}